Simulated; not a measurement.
{"series": "The residual resistivity of metals with P on sites of the host, about 6 for each 100 of all the crystal's sites", "what_changes": "the host", "about": "These values are gathered from the members' own records, and the series may have further members that aren't given here. A pair of members is compared in the methods that have both. The methods disagree on it if two put it in opposite orders, each by more than any stated margin, and it's otherwise too close to tell if one is within that margin. Signs are counted likewise. A percentage is null where the mean size is within the margin. Agreement between methods doesn't show that they're right.", "quantities": [{"quantity": "the residual resistivity, in µΩ·cm", "methods_and_checks": ["The Kubo–Greenwood formula on plane-wave DFT in VASP, with our own extrapolation from an added scattering rate η to none, in three random supercells of about 200 sites, with their atoms at rest after relaxations by a learned potential and then PBEsol. The cells' scatter leaves a value unsure by several per cent or more, in all the methods alike, so close members' order is unsure. We didn't calculate whether a crystal would hold so much disorder. We compared about 680 of our results with about 3 defects for each 100 sites, in PBEsol, with the dilute limit by another method and program, which they needn't match exactly. In hosts with ample carriers, about 530 defects with no spin gave a median of 0.99 times that limit, with four fifths between 0.78 and 1.22 times, and all between 0.3 and 2.5. Another 70 weak scatterers, whose limit is under 5 µΩ·cm, gave 0.8 to 2.3 times, and 34 that were run with spin 0.2 to 1.9. In semimetals and other hosts with few carriers, 46 gave 0.1 to 3.3 times. That leaves out the cases that we call unresolved and ten whose guests lay in another place, and no larger amount was compared. The functionals share these errors, so their spread is no bound on them. This method narrowly passed its lab check on crystals. r²SCAN (or PBEsol, for three with moments) was off by a factor of 1.32 on average, where our limit for passing is 1.35, against the measured residual resistivities of 21 crystals with 2 to 26% of vacancies or solutes. It gave 0.6 to 1.3 times the measured value, but 3.5 times for one nitride whose perfect crystal is unstable. It put in the right order all ten pairs that differ only in amount, and whose measured values differ by over 20%. None had interstitials or exchanged atoms, and none was of NiAl, TiN, Ru, Mo, Rh or Ir."], "members": [{"member": "Cu (fcc), with 5.8 for each 100 of all its sites", "r²SCAN": 33.7, "PBEsol": 32.1, "LDA": 32.0}, {"member": "Al (fcc), with 5.8 for each 100 of all its sites", "r²SCAN": 13.3, "PBEsol": 11.6, "LDA": 11.3}, {"member": "Co (hcp), with 6.2 for each 100 of all its sites", "note": "Its moments began parallel, and its electrons' spins never flip. Unaligned moments or spin–orbit coupling could raise the value. r²SCAN tends to overestimate metals' moments. The methods differ by over 30%.", "PBEsol": 44.9, "r²SCAN": 61.4, "LDA": 43.5}, {"member": "Ir (fcc), with 5.8 for each 100 of all its sites", "note": "Spin–orbit coupling, which these values lack, raised the resistivity of a lone defect of their sort by 15% in our other runs.", "r²SCAN": 30.4, "PBEsol": 30.0, "LDA": 29.8}, {"member": "Mo (bcc), with 6.0 for each 100 of all its sites", "r²SCAN": 45.1, "PBEsol": 44.1, "LDA": 43.8}, {"member": "Rh (fcc), with 5.8 for each 100 of all its sites", "r²SCAN": 24.4, "PBEsol": 24.4, "LDA": 24.4}, {"member": "Ru (hcp), with 6.2 for each 100 of all its sites", "r²SCAN": 52.5, "PBEsol": 52.3, "LDA": 51.8}, {"member": "Ta (bcc), with 6.0 for each 100 of all its sites", "r²SCAN": 44.6, "PBEsol": 43.0, "LDA": 42.4}, {"member": "Ti (hcp), with 6.2 for each 100 of all its sites", "note": "In the relaxation up to 10 of a cell's atoms on sites moved by over 0.6 Å, so many of its defects may have changed their form, and the name says only how they began. A cell changed its shape by 5%, which a film's surroundings might not allow.", "r²SCAN": 161.0, "PBEsol": 144.0, "LDA": 140.0}, {"member": "W (bcc), with 6.0 for each 100 of all its sites", "note": "Spin–orbit coupling, which these values lack, raised the resistivity of a lone defect of their sort by 45% in our other runs.", "r²SCAN": 64.5, "PBEsol": 59.5, "LDA": 57.4}], "agreement": {"margin": 2.0, "all methods": {"on_each_member's_sign": {"agree": 10, "disagree": 0}, "on_each_pair's_order": {"agree": 41, "disagree": 1, "too_close_to_tell": 3}}, "PBEsol against r²SCAN": {"on_each_member's_sign": {"agree": 10, "disagree": 0}, "on_each_pair's_order": {"agree": 41, "disagree": 1, "too_close_to_tell": 3}, "mean_difference": -4.5, "mean_absolute_difference_as_percent_of_the_mean_size": 8.5, "mean_absolute_difference_in_changes_between_members_as_percent_of_their_mean_size": 16.0}, "LDA against r²SCAN": {"on_each_member's_sign": {"agree": 10, "disagree": 0}, "on_each_pair's_order": {"agree": 41, "disagree": 1, "too_close_to_tell": 3}, "mean_difference": -5.45, "mean_absolute_difference_as_percent_of_the_mean_size": 10.3, "mean_absolute_difference_in_changes_between_members_as_percent_of_their_mean_size": 18.9}}}]}